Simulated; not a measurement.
{"formula": "YBiO4", "space_group": "C2/c", "property": "refractive index and optical absorption", "method": {"name": "r²SCAN by independent particles, moved to HSE06's gap, without excitons, local fields, phonons or spin–orbit coupling", "program": "dft", "known_error": "In our tests on 54 crystals with direct gaps over 1.2 eV, it missed the refractive index measured below the gap by 3% on average, while Abbe numbers were about a quarter too high, and absorption near the edge was often only half the measured."}, "notes": ["If p, d or f levels of Bi form a band edge, spin–orbit coupling mixes them, which can brighten a weak or forbidden transition, though not one that parity forbids, and can shrink the spread between polarisations.", "The onsets share the error of HSE06's gap. In our tests on 150 semiconductors to which it gave 1 to 4 eV, HSE06 missed the measured gap by 0.3 eV on average, and was up to about 1 eV too narrow in ionic ones.", "The remaining notes are on the crystal's structure and ground state.", "The gap in r²SCAN is typically 20 to 30% too narrow, by our tests."], "values": {"refractive_index_at_long_wavelengths": 2.22, "electronic_permittivity": 4.94, "refractive_index_at_589_nm": 2.38, "refractive_index_at_589_nm_by_polarisation": {"along b": 2.33, "at 54° from a": 2.35, "at 13° from c": 2.45}, "birefringence_at_long_wavelengths": 0.111, "birefringence_at_589_nm": 0.118, "abbe_number": null, "onset_of_direct_absorption_at_1_per_μm_eV": 2.4, "onset_above_band_gap_eV": 0.17, "onset_of_direct_absorption_at_10_per_μm_eV": 3.14, "direct_absorption_at_589_nm_per_μm": 0, "efficiency_of_an_ideal_solar_cell_0.5_μm_thick_by_direct_absorption_percent": 13.0}, "structure": {"cell": {"a": 7.219, "b": 11.115, "c": 5.237, "beta": 131.11}, "sites": [["Y", "4e", 0, 0.1352, 0.25], ["Bi", "4e", 0, 0.6035, 0.25], ["O", "8f", 0.1757, 0.2823, 0.6693], ["O", "8f", 0.2467, 0.472, 0.2342]], "relaxed_in": "r²SCAN", "starting_structure": "a calculated one from the Open Quantum Materials Database"}, "ground_state": {"method": "r²SCAN", "program": "dft", "energy_above_hull_meV_per_atom": 0, "magnetic_order": "none"}, "notes_on_the_results": {"notes": ["Every transition is moved up by 0.99 eV, which makes the least direct gap 2.33 eV, as in HSE06. The band gap in HSE06 is 2.23 eV, and without phonons nothing is absorbed between the two.", "The transition across r²SCAN's least direct gap, at Γ, is weak: its Kane energy 2|p|²/m is 0.61 eV, as a mean over polarisations. The first transition at that point whose mean Kane energy is 1 eV or more lies 0.57 eV higher.", "Some polarisation reaches 1 per μm at 2.34 eV, and at 2.73 eV all of them do, a spread of 0.39 eV.", "Up to 9 eV, the mean ε₂, smoothed, has a peak of 4.3 at 4.3 eV.", "The mean index rises by 0.1966 from 656 to 486 nm, for an Abbe number of 7.0, which doesn't count, since the crystal absorbs at or near those wavelengths.", "Sunlight (AM1.5G) offers 10.1 mA/cm² above the band gap of 2.23 eV, of which a film 500 nm thick on a mirror, with no reflection at its front, absorbs 7.3. With only the radiative loss of a perfect absorber with that gap, a film's efficiency would be 13.0%."]}, "run_times": {"this_property": ["HSE06 single point (12 atoms, 112 k-points): 50 s on 16 vCPUs (AMD EPYC).", "r²SCAN single point with independent-particle optics, 2 runs (12 atoms, 120 k-points): 24 s (1 k-point for the optics, 26 empty bands) and 7.6 min (46 empty bands) on 4 vCPUs (Intel Xeon).", "Together these used 45 vCPU-minutes."]}}